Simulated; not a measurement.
{"formula": "Eu6SeO12", "space_group": "R-3", "property": "electric field gradients and quadrupole couplings", "method": {"name": "r²SCAN", "program": "dft", "known_error": "In our tests on 74 crystals, none a known magnet or with a U, 83 quadrupole couplings lay typically 10% from the measured ones, but small ones can be far off, and in four salts with nearly degenerate d orbitals Fe's Mössbauer splittings were mostly 1.6 to 3 times too large."}, "notes": ["The gradients are for atoms at rest. Vzz is the tensor's principal value of largest size. A coupling is the size of eQVzz/h, for the isotope's tabulated quadrupole moment Q (Stone, IAEA, INDC(NDS)-0833, 2021). A site's number counts its element's sites in the structure's order.", "Spin–orbit coupling is left out, which can move the gradients at and beside Eu. In our tests it moved some heavy elements' by next to nothing, and Bi's in Bi₂Se₃ by over half.", "The gradients are those of the magnetic state, whose order, uneven filling of the orbitals or slight distortion can give a site a gradient or an asymmetry that the structure's symmetry forbids. Where it makes a site's atoms differ, the largest is given. An NQR line leaves out the hyperfine field of that order, which would split it.", "The remaining notes are on the crystal's structure and ground state.", "r²SCAN puts Eu's filled 4f levels too high, which narrows the gap of a compound of divalent Eu or closes it, and its volume can be 5% too small. It also binds trivalent Eu too weakly, by about 0.6 eV for each Eu atom beyond its usual error, in our test against measurement.", "Beside the open 4f shell of trivalent Ce, Eu or Yb, the gap in r²SCAN usually opens at the 4f levels, and was 4 to 8 times too narrow in our tests on five oxides.", "r²SCAN can choose the wrong magnetic order, or give one to a crystal that really has none."], "caution": "The crystal's structure or ground state is in some doubt; see the notes after the results.", "values": {"sites": {"Eu": {"Vzz_1e21_V_per_m2": null}, "Se": {"Vzz_1e21_V_per_m2": 0.45, "asymmetry": 0.0}, "O1": {"Vzz_1e21_V_per_m2": 0.4, "asymmetry": 0.64, "Vzz_axis": "at 70° to its shortest bond (to Eu)", "isotope": "17O", "quadrupole_coupling_size_MHz": 0.25, "highest_NQR_line_MHz": 0.07}, "O2": {"Vzz_1e21_V_per_m2": 15.0, "asymmetry": 0.07, "Vzz_axis": "towards a neighbouring Se", "isotope": "17O", "quadrupole_coupling_size_MHz": 9.31, "highest_NQR_line_MHz": 2.79}}}, "structure": {"cell": {"a": 9.831, "c": 9.522}, "sites": [["Eu", "18f", 0.0488, 0.2573, 0.6515], ["Se", "3a", 0, 0, 0], ["O", "18f", 0.0338, 0.2282, 0.404], ["O", "18f", 0.0448, 0.1745, 0.8946]], "relaxed_in": "r²SCAN", "starting_structure": "a guess, made by putting other elements into another crystal's structure, and relaxing or resizing it with learned potentials"}, "ground_state": {"method": "r²SCAN", "program": "dft", "energy_above_hull_meV_per_atom": 1, "magnetic_order": "ferromagnetic"}, "notes_on_the_results": {"notes": ["In 10²¹ V/m², Vzz comes out as −11.3 (asymmetry 0.77) at Eu. That isn't given as a value, since the f shell isn't half full, and this calculation can't be relied on for which of its orbitals are filled.", "By Löwdin's projections, O1's p orbital along the axis of Vzz holds 1.63 electrons, and the two across it 1.62 each on average; O2's p orbital along the axis of Vzz holds 1.39 electrons, and the two across it 1.77 each on average. These counts move charge from anions to cations, so they compare only between sites with like neighbours, and to about 0.03 electron. In our tests such counts followed large changes of a gradient, but not always those of about 10%.", "The remaining notes are on the crystal's structure and ground state.", "Its Eu has a moment of about 6 μB, which marks it as trivalent, or nearly so. The real trivalent ion has no moment in its ground state, since its orbital moment, which is left out here, cancels its spin. r²SCAN also puts its one empty majority-spin 4f level at or just above the Fermi level, which closes any real gap or makes it far too narrow."]}, "run_times": {"this_property": ["r²SCAN single point with electric field gradients (19 atoms, 192 k-points, spin-polarised): 50 s on 16 vCPUs (Intel Xeon).", "r²SCAN single point (19 atoms, 192 k-points, spin-polarised): 77 s on 16 vCPUs (Intel Xeon).", "Together these used 34 vCPU-minutes."]}}